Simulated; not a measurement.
{"material": "amorphous SiO₂/largely crystalline HfO₂ with an oxide layer of 50% Sr and 50% Ta", "family": "dipole layers between amorphous silica and largely crystalline hafnia", "design": {"dopant": "Ta", "codopant": "Sr", "share": 50}, "added_cations_1e14_per_cm2": {"Sr": 3.63, "Ta": 3.63}, "method": "Learned potentials made this structure. NEP89 quenched the two films, and PET-MAD relaxed them, and then, with every mass set to 25 u, melted the middle of the stack at 5000 K, held it at 3200 K for 4.5 ps, cooled it to 1400 K in 9 ps and then to 100 K, and relaxed it. r²SCAN at 500 eV (PAW, Γ point, dipole correction) then relaxed it for up to 12 steps, towards 0.12 eV/Å. Atoms tagged 0 stayed where the potentials put them, and those tagged 2 moved as one body. The undoped stacks' and crystalline oxides' values were calculated beforehand in the DFT code, with the same PAW files. A threshold shift is the vacuum step of a blank, which is the same stack with a layer of HfO₂, less this stack's.", "check_against_measurements": "This method missed its check: for six elements, differences between mean shifts were 0.32 V off, where 0.25 was allowed and predicting no change gives 0.44. That supports a large change's direction, and not its size. The other quantities are unchecked. Measured with Sr alone, in other stacks: the most negative of five caps of unknown dose (Kirsch et al., Applied Physics Letters, 2008), whose shifts were 0.25 to 0.6 V in size (Sivasubramani et al., VLSI Symposium 2007).", "limits": "There is no silicon channel, gate metal or fixed charge, and the layer was put at the interface by hand. The potentials have no explicit long-range electrostatics. PET-MAD's energies favour large dipoles more than r²SCAN's do, so it probably exaggerates differences between layers. The slab's free faces can set its gap. The melt's height is fixed by an assumed volume for each oxide, which the added thickness mostly repeats.", "note": "This is one small glass. Its step scatters from glass to glass by 0.6 to 1.2 V, depending on the layer, so only the mean of many is a prediction. A state's shares are as the DFT code divides it among the atoms, and another division would give other shares.", "zero_of_the_shifts": "The blank only adds HfO₂ to HfO₂, which should shift nothing, yet its vacuum step lies 0.26 ± 0.05 V from that of the stack with no layer, for an unknown cause. So the zero of these shifts is unsure by about that much, and those from the blank were mostly more negative than the measured ones.", "threshold_shift_of_all_cells_V": {"mean": -0.627, "standard_error": 0.074, "cells": 128, "mean_from_the_stack_with_no_layer": -0.362}, "r2SCAN": {"vacuum_step_hafnia_less_silica_eV": -1.147, "slab_gap_eV": 3.496, "highest_filled_state_shares": {"O": 0.94, "Si": 0.04, "Hf": 0.0, "Sr": 0.01, "Ta": 0.0}, "lowest_empty_state_shares": {"O": 0.35, "Si": 0.01, "Hf": 0.04, "Sr": 0.0, "Ta": 0.6}, "threshold_shift_V": -0.856, "largest_force_left_eV_per_angstrom": 0.108, "dopants": {"Sr": {"effective_coordination_number": 6.32, "oxygen_bond_angstrom": 2.517, "share_of_its_oxygens_on_Si": 0.43, "share_of_its_oxygens_on_Hf": 0.57}, "Ta": {"effective_coordination_number": 4.91, "oxygen_bond_angstrom": 1.933, "share_of_its_oxygens_on_Si": 0.33, "share_of_its_oxygens_on_Hf": 0.39}}, "Si_O_Si_bridges": 42, "oxygens_on_one_Si": 12, "O_O_bonds": 0}, "structure_from_the_learned_potentials": {"cell_angstrom": [10.5, 10.5, 30.0], "elements": "O O Si O Si Si Si O O O O Si O O O O O O O Si O Si O Si O Si Si O O Si O Si O O O O O Si O O Si O Si Si O O Si O O O O Si Si O O O Si O Si O O O O O O O O Si O Si Si O Hf O O Hf O Hf O O Hf O Hf O O O O O Hf Hf O O Hf O O O O Hf O O Hf O O O O O O O Hf Hf O O O O Hf O Hf O Hf Hf O O Hf Hf Hf O O Hf O O Hf O Hf O O O O Hf O Hf O O O O O Sr O O Ta Ta O Ta Sr Sr O O O O Sr O O O Ta O O O", "tags": "0111000110110110100101010110110110111100010001011111101100011000100111012211111112222121122112112121121111221221212222211222112122222111221121211111111111111111111111", "positions_angstrom": [[1.367, 3.552, 9.148], [10.415, 4.439, 10.946], [6.912, 4.86, 9.694], [2.7, 1.06, 12.991], [2.68, 0.043, 7.353], [1.785, 3.06, 7.651], [7.221, 2.867, 6.036], [9.295, 7.096, 15.67], [8.95, 8.346, 10.641], [1.906, 1.447, 7.584], [6.465, 8.398, 11.208], [4.861, 2.506, 15.063], [5.672, 4.278, 8.74], [0.875, 7.589, 11.418], [2.712, 6.91, 13.03], [3.459, 10.0, 8.699], [10.014, 9.235, 19.176], [0.466, 3.497, 6.726], [2.461, 7.602, 8.678], [3.477, 0.148, 14.11], [6.526, 1.433, 5.635], [2.395, 7.045, 11.421], [8.234, 2.994, 7.389], [7.646, 9.321, 10.642], [9.153, 5.465, 6.659], [6.594, 6.932, 11.961], [9.135, 3.512, 11.342], [6.089, 9.77, 6.869], [7.09, 7.9, 16.85], [4.048, 7.491, 13.8], [8.081, 5.749, 8.977], [10.477, 8.793, 10.871], [3.55, 3.215, 14.224], [5.876, 3.805, 6.249], [4.185, 6.936, 15.283], [2.332, 5.608, 10.677], [6.231, 5.799, 10.821], [1.486, 4.228, 10.604], [10.291, 7.312, 7.972], [7.688, 7.738, 7.447], [4.943, 3.433, 7.56], [9.639, 1.968, 11.373], [8.811, 6.591, 7.78], [9.366, 3.856, 6.506], [3.839, 0.305, 6.205], [3.53, 8.081, 10.815], [5.399, 0.698, 6.601], [2.286, 3.291, 11.691], [9.354, 3.84, 15.346], [5.304, 6.94, 12.981], [4.827, 0.978, 14.497], [10.152, 3.973, 13.969], [6.598, 9.216, 17.641], [5.242, 8.067, 8.659], [7.792, 3.703, 10.471], [1.535, 6.77, 16.15], [3.756, 8.474, 9.23], [8.5, 3.417, 5.117], [6.584, 8.789, 8.036], [0.922, 2.907, 13.873], [0.368, 5.431, 13.8], [1.533, 9.385, 7.056], [3.312, 3.668, 7.35], [7.314, 9.8, 9.085], [7.965, 0.042, 11.673], [0.505, 9.265, 9.449], [5.182, 1.82, 7.792], [9.403, 0.605, 12.207], [8.938, 3.82, 12.92], [2.372, 2.651, 13.16], [1.046, 8.33, 8.235], [0.082, 10.097, 11.785], [8.276, 9.648, 23.349], [4.778, 0.583, 24.876], [5.226, 5.056, 17.375], [1.225, 0.17, 19.661], [8.321, 6.782, 21.007], [4.708, 5.342, 19.426], [8.336, 9.399, 21.218], [8.038, 10.034, 17.523], [10.03, 2.771, 20.766], [10.023, 5.516, 23.067], [1.271, 4.397, 23.353], [3.026, 0.26, 23.064], [3.024, 5.507, 23.058], [10.41, 1.464, 16.325], [10.026, 0.265, 23.056], [4.799, 4.108, 21.193], [9.138, 8.207, 17.4], [6.526, 6.983, 24.449], [1.274, 0.582, 24.877], [4.693, 6.789, 21.027], [4.583, 0.151, 19.531], [1.271, 3.024, 24.827], [3.193, 4.007, 19.124], [6.452, 3.75, 19.184], [4.77, 3.025, 24.831], [8.156, 5.295, 19.457], [3.023, 2.981, 22.871], [9.657, 3.86, 19.017], [6.44, 2.573, 20.837], [8.273, 5.836, 24.883], [1.232, 1.579, 21.063], [1.204, 4.066, 21.145], [1.21, 6.928, 20.754], [1.21, 9.41, 21.23], [10.024, 8.238, 22.87], [6.524, 8.237, 22.866], [6.488, 7.77, 20.846], [10.025, 6.986, 24.455], [4.775, 5.834, 24.872], [4.758, 9.346, 21.092], [10.026, 2.989, 22.869], [4.67, 2.499, 16.679], [3.026, 6.98, 24.446], [3.025, 8.233, 22.862], [10.026, 1.732, 24.451], [6.526, 0.264, 23.059], [6.526, 1.73, 24.454], [2.959, 2.82, 20.713], [8.296, 1.626, 21.025], [8.276, 0.582, 24.877], [1.275, 9.647, 23.348], [3.025, 1.73, 24.455], [9.992, 7.934, 20.781], [8.255, 4.142, 21.177], [8.274, 8.277, 24.822], [2.985, 7.892, 20.672], [4.774, 8.275, 24.82], [8.277, 3.024, 24.824], [4.774, 4.392, 23.352], [6.526, 5.512, 23.061], [8.275, 4.399, 23.354], [2.909, 1.286, 19.202], [6.448, 1.022, 19.403], [6.496, 6.379, 19.326], [1.277, 8.276, 24.821], [4.776, 9.646, 23.348], [10.046, 1.302, 19.164], [8.315, 0.166, 19.598], [1.277, 5.835, 24.878], [2.835, 9.323, 19.199], [6.52, 2.985, 22.873], [4.646, 1.588, 21.014], [3.299, 6.737, 18.891], [1.194, 5.369, 18.949], [7.838, 2.24, 17.288], [0.616, 8.804, 14.1], [6.438, 3.521, 17.177], [9.689, 3.129, 17.087], [9.604, 0.651, 13.836], [0.402, 7.072, 14.759], [3.18, 8.435, 16.94], [3.092, 4.755, 16.28], [3.894, 9.138, 13.786], [9.528, 6.748, 18.759], [7.831, 6.674, 12.894], [6.159, 3.507, 15.065], [6.961, 6.101, 15.061], [7.949, 4.776, 17.257], [0.876, 3.888, 17.048], [2.334, 0.113, 15.312], [0.385, 0.054, 15.188], [5.13, 9.838, 17.526], [6.754, 8.982, 19.271], [0.106, 9.312, 16.55]]}, "structure_after_r2SCAN": {"cell_angstrom": [10.5, 10.5, 30.0], "elements": "O O Si O Si Si Si O O O O Si O O O O O O O Si O Si O Si O Si Si O O Si O Si O O O O O Si O O Si O Si Si O O Si O O O O Si Si O O O Si O Si O O O O O O O O Si O Si Si O Hf O O Hf O Hf O O Hf O Hf O O O O O Hf Hf O O Hf O O O O Hf O O Hf O O O O O O O Hf Hf O O O O Hf O Hf O Hf Hf O O Hf Hf Hf O O Hf O O Hf O Hf O O O O Hf O Hf O O O O O Sr O O Ta Ta O Ta Sr Sr O O O O Sr O O O Ta O O O", "tags": "0111000110110110100101010110110110111100010001011111101100011000100111012211111112222121122112112121121111221221212222211222112122222111221121211111111111111111111111", "positions_angstrom": [[1.367, 3.552, 9.148], [10.267, 4.489, 10.918], [6.872, 4.912, 9.713], [2.271, 1.125, 13.112], [2.68, 0.043, 7.353], [1.785, 3.06, 7.651], [7.221, 2.867, 6.036], [8.625, 7.178, 15.905], [8.894, 8.369, 10.649], [1.906, 1.447, 7.584], [6.391, 8.454, 11.209], [4.391, 2.63, 15.157], [5.672, 4.278, 8.74], [0.802, 7.603, 11.372], [2.588, 6.871, 12.952], [3.459, 10.0, 8.699], [9.207, 9.588, 19.2], [0.466, 3.497, 6.726], [2.461, 7.602, 8.678], [3.122, 0.205, 14.16], [6.526, 1.433, 5.635], [2.31, 7.041, 11.366], [8.234, 2.994, 7.389], [7.592, 9.34, 10.644], [9.153, 5.465, 6.659], [6.451, 7.011, 12.005], [9.015, 3.561, 11.393], [6.089, 9.77, 6.869], [6.378, 8.275, 16.78], [3.788, 7.627, 13.744], [8.081, 5.749, 8.977], [10.422, 8.822, 10.861], [3.133, 3.313, 14.272], [5.876, 3.805, 6.249], [3.852, 7.174, 15.258], [2.225, 5.607, 10.619], [6.186, 5.871, 10.831], [1.34, 4.255, 10.595], [10.291, 7.312, 7.972], [7.688, 7.738, 7.447], [4.943, 3.433, 7.56], [9.566, 2.032, 11.449], [8.811, 6.591, 7.78], [9.366, 3.856, 6.506], [3.839, 0.305, 6.205], [3.483, 8.071, 10.8], [5.399, 0.698, 6.601], [2.003, 3.332, 11.765], [8.884, 3.586, 15.502], [5.123, 7.12, 12.986], [4.424, 1.087, 14.608], [9.72, 3.957, 14.186], [5.889, 9.56, 17.623], [5.242, 8.067, 8.659], [7.691, 3.725, 10.492], [0.95, 6.753, 16.434], [3.756, 8.474, 9.23], [8.5, 3.417, 5.117], [6.584, 8.789, 8.036], [0.566, 3.002, 14.002], [-0.132, 5.461, 14.207], [1.533, 9.385, 7.056], [3.312, 3.668, 7.35], [7.314, 9.8, 9.085], [7.882, 0.088, 11.641], [0.505, 9.265, 9.449], [5.182, 1.82, 7.792], [9.303, 0.635, 12.205], [8.699, 3.88, 12.946], [1.981, 2.724, 13.24], [1.046, 8.33, 8.235], [-0.013, 10.126, 11.79], [7.427, 9.976, 23.387], [3.929, 0.912, 24.914], [4.308, 5.234, 17.505], [0.424, 0.442, 19.651], [7.481, 7.108, 21.062], [3.885, 5.618, 19.541], [7.5, 9.743, 21.256], [7.3, 10.421, 17.49], [9.203, 3.15, 20.805], [9.174, 5.844, 23.106], [0.422, 4.725, 23.391], [2.177, 0.588, 23.103], [2.175, 5.835, 23.096], [10.073, 1.325, 16.465], [9.177, 0.593, 23.095], [3.973, 4.392, 21.255], [8.374, 8.509, 17.473], [5.677, 7.311, 24.488], [0.425, 0.91, 24.916], [3.876, 7.105, 21.14], [3.722, 0.477, 19.505], [0.422, 3.352, 24.865], [2.351, 4.306, 19.202], [5.692, 4.055, 19.287], [3.922, 3.354, 24.869], [7.336, 5.615, 19.503], [2.174, 3.31, 22.909], [8.839, 4.184, 19.049], [5.605, 2.85, 20.892], [7.424, 6.164, 24.922], [0.354, 1.886, 21.035], [0.367, 4.393, 21.2], [0.365, 7.26, 20.791], [0.393, 9.74, 21.258], [9.175, 8.567, 22.908], [5.676, 8.565, 22.904], [5.658, 8.102, 20.872], [9.176, 7.314, 24.493], [3.926, 6.162, 24.91], [3.97, 9.656, 21.047], [9.177, 3.317, 22.908], [4.058, 2.659, 16.74], [2.177, 7.309, 24.484], [2.176, 8.561, 22.9], [9.177, 2.06, 24.489], [5.678, 0.592, 23.097], [5.677, 2.058, 24.493], [2.096, 3.109, 20.756], [7.506, 1.95, 20.998], [7.427, 0.91, 24.915], [0.426, 9.975, 23.386], [2.176, 2.058, 24.493], [9.15, 8.26, 20.825], [7.442, 4.472, 21.24], [7.425, 8.606, 24.861], [2.164, 8.203, 20.729], [3.925, 8.603, 24.858], [7.428, 3.352, 24.863], [3.925, 4.72, 23.39], [5.677, 5.84, 23.099], [7.426, 4.727, 23.393], [2.061, 1.611, 19.204], [5.619, 1.289, 19.45], [5.643, 6.687, 19.39], [0.428, 8.604, 24.859], [3.927, 9.974, 23.387], [9.271, 1.649, 19.046], [7.488, 0.482, 19.608], [0.428, 6.163, 24.917], [2.02, 9.615, 19.198], [5.671, 3.313, 22.912], [3.794, 1.885, 21.021], [2.495, 7.024, 19.038], [0.367, 5.716, 18.939], [7.219, 2.661, 17.473], [0.225, 8.724, 14.205], [5.748, 3.906, 17.263], [9.186, 2.885, 17.316], [9.404, 0.662, 13.842], [-0.224, 7.126, 15.088], [2.705, 8.376, 17.026], [2.317, 4.548, 16.439], [3.578, 9.271, 13.633], [8.711, 7.094, 18.85], [7.631, 6.763, 13.016], [5.635, 3.688, 15.185], [6.39, 6.364, 15.105], [6.967, 5.305, 17.317], [0.235, 3.852, 17.356], [1.994, 0.02, 15.378], [0.053, -0.017, 15.229], [4.387, 10.101, 17.6], [6.169, 9.218, 19.222], [-0.457, 9.239, 16.56]]}, "run_times": ["melt and quench of 2 cells with the learned potential PET-MAD, 64 runs (166 atoms): 3,141 to 6,192 s each on 4 vCPUs (AMD EPYC).", "r²SCAN relaxation, 128 runs (166 atoms): 117 to 1,399 s each on 16 vCPUs (AMD EPYC, Intel Xeon).", "HSE06 single point, 4 runs (166 atoms): 472 to 750 s each on 16 vCPUs (AMD EPYC, Intel Xeon)."]}